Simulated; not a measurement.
{"property": "migration barrier, by several methods", "host": "Ga2O3", "host_structure": "β-phase", "defect": "interstitial Ti", "charge": 4, "unpaired_electrons": 0, "definition": "The highest point of the lowest path that was found on which the guest can travel without end in at least one direction, counted from the defect's lowest form (a form is a relaxed local minimum), at a fixed charge and spin. As for diffusion in equilibrium, the path needn't pass through that form, though a guest that starts there has to get out of it first. The guest may take a host atom's site while that atom stays beside it (within 3.3 Å for the lowest form, unless the path has a lower one, and about 4.5 Å on the way, or 0.3 Å more in the larger cell). It leaves out the energy to form the defect, and any trapping at others. That path is r²SCAN's, for travel along [0 0 1]. A rough first look in r²SCAN tried the charges +4, +3 and +2. This one was taken as the lowest of those over part of the gap. It needn't be the stable one at a given Fermi level.", "in_every_method": "The structures are r²SCAN's, in fixed supercells on the host's r²SCAN lattice, and the other methods' values are at those. A method shares the doubts of those that it builds on. There is no zero-point, thermal or spin–orbit term, and the two functionals have no added dispersion term. The values are for supercells with no spin polarisation, and a state with opposite moments on two parts of the defect can be lower. A charged cell has a uniform background, and no correction, which would nearly cancel in a barrier.", "check_against_measurements": "The only measured barriers of interstitials in oxides were of H, Li and He in TiO₂, SnO₂ and In₂O₃. The methods agreed far better with each other than with those. The search can miss a lower form or path, which no later method would mend, and a measured barrier can include trapping or be along a harder direction.", "methods": [{"method": "r²SCAN", "program": "dft", "how": "Plane-wave PAW DFT, on the host's r²SCAN lattice, with the supercell fixed and all atoms free. Forms were relaxed from many starts and joined by climbing-image elastic bands, in r²SCAN at 420 eV, in 90 sites with one mean-value k-point. The search then went on from its low forms and hops in 240 sites with one mean-value k-point. In all it took 172 relaxations and 125 bands in r²SCAN. r²SCAN's barrier is from single points on the deciding structures, at 520 eV with 2×2×2 k-points. Those runs were made earlier, and aren't among the times below.", "known_error": "It missed 5 measured barriers in oxides by 0.42 eV on average (at worst 1.16 too low).", "barrier_eV": 0.81}, {"method": "HSE06", "program": "dft", "how": "r²SCAN's value, plus the change from r²SCAN to HSE06 in self-consistent single points, in 90 sites at 520 eV with one mean-value k-point.", "known_error": "It missed 5 measured barriers in oxides by 0.44 eV on average (at worst 1.17 too low).", "barrier_eV": 0.87}, {"method": "RPA+ on r²SCAN's orbitals", "program": "dft", "how": "r²SCAN's value, plus the change from r²SCAN to exact exchange with random-phase correlation and a local short-range correction, evaluated once on r²SCAN's orbitals. That is for the whole cell of 90 sites at 500 eV, without the cores' correlation, at the one k-point (½, ½, 0).", "known_error": "It missed 5 measured barriers in oxides by 0.47 eV on average (at worst 1.16 too low). Another k-point moved its change by up to 0.24 eV in a test with a small gap, and by 0.03 or less in four others.", "barrier_eV": 0.87, "each_run_with_its_scf": ["22.1 minutes on 32 vCPUs, with 22 GiB", "22.5 minutes on 32 vCPUs, with 22 GiB"]}, {"method": "RPA+ on HSE06's orbitals", "program": "dft", "how": "HSE06's value, plus the change from HSE06 to exact exchange with random-phase correlation and a local short-range correction, evaluated once on HSE06's orbitals. That is for the whole cell of 90 sites at 500 eV, without the cores' correlation, at the one k-point (½, ½, 0).", "known_error": "It missed 5 measured barriers in oxides by 0.47 eV on average (at worst 1.16 too low). Other k-points moved its change by up to 0.05 eV in five hops in Si and Ge.", "barrier_eV": 0.89, "each_run_with_its_scf": ["29.9 minutes on 32 vCPUs, with 32 GiB", "26.0 minutes on 32 vCPUs, with 32 GiB"]}, {"method": "CCSD(T) embedded in RPA+", "program": "dft", "how": "The value in RPA+ on HSE06's orbitals, plus the change when coupled cluster with singles, doubles and perturbative triples replaces it for a region around the defect, in the same cell and at the same k-point. It keeps about 8 to 11 virtual natural orbitals for each occupied one, with an MP2 correction for more. The rest of the crystal stays in RPA+.", "known_error": "It missed 5 measured barriers in oxides by 0.46 eV on average (at worst 1.13 too low). A larger region or more virtual orbitals moved it by up to 0.03 eV in five simple closed-shell hops.", "why_null": "It wasn't run, since a region of whole shells, with all the nearest neighbours of the atoms that change, would have over about 48 occupied orbitals, the limit that was set for these machines' memory.", "barrier_eV": null}], "structures": {"about": "r²SCAN's places in the smaller cell, in Å, of the atoms near the change, at the minimum and then at the saddle, where like atoms are paired by nearness. The saddle needn't lie beside the minimum, so the arrows needn't show a single hop, and an atom's periodic image may be nearer to the guest than the place that is shown.", "unit_cell_ang": [[12.255, 0.0, 0.0], [0.0, 3.039, 0.0], [-1.386, 0.0, 5.64]], "supercell_ang": [[0.0, -9.117, 0.0], [7.513, -4.558, -5.64], [10.869, 0.0, 5.64]], "atoms": ["Ti 0.00 0.00 0.00 → -0.32 0.00 -0.96", "Ga -0.52 0.00 2.80 → 0.47 0.00 2.00", "Ga -4.61 0.00 -0.59 → -5.08 0.00 -0.01", "O -6.29 0.00 -1.21 → -6.24 0.00 -1.35", "O 0.95 0.00 3.83 → 0.98 0.00 3.72", "O 0.14 1.49 -1.10 → 0.21 1.70 -1.21", "O 0.14 -1.49 -1.10 → 0.21 -1.70 -1.21", "O 1.77 0.00 0.48 → 1.52 0.00 0.43", "O -4.35 -1.47 0.61 → -4.35 -1.56 0.66", "O -4.35 1.47 0.61 → -4.35 1.55 0.66", "O -0.50 -1.40 1.53 → -0.51 -1.52 1.56", "O -0.50 1.40 1.53 → -0.51 1.52 1.56", "O -2.06 0.00 -0.10 → -2.03 0.00 -0.20", "O -6.66 0.00 1.57 → -6.44 0.00 1.46", "O -2.56 0.00 2.46 → -2.75 0.00 2.40", "O -3.76 -1.36 -1.96 → -3.78 -1.55 -2.06", "O -3.76 1.36 -1.96 → -3.78 1.55 -2.07", "O -1.32 0.00 -3.28 → -1.26 0.00 -2.85", "O -1.34 1.41 4.39 → -1.34 1.51 4.49", "O -1.34 -1.41 4.39 → -1.34 -1.51 4.49", "Ga -2.57 0.00 4.35 → -2.36 0.00 4.22", "Ga -2.40 0.00 -1.91 → -2.85 0.00 -1.90", "Ga -5.71 -1.52 1.95 → -5.68 -1.61 2.09", "O 2.44 0.00 -2.00 → 2.20 0.00 -1.95", "Ga -5.71 1.52 1.95 → -5.67 1.61 2.09", "Ga 2.15 -1.58 -0.91 → 2.11 -1.58 -0.77", "Ga 2.15 1.58 -0.91 → 2.11 1.58 -0.77", "Ga 0.59 -1.53 4.97 → 0.56 -1.52 4.85", "Ga 0.59 1.53 4.97 → 0.56 1.52 4.85", "Ga -2.48 1.58 1.26 → -2.41 1.57 1.36", "Ga -2.48 -1.59 1.26 → -2.41 -1.57 1.36", "Ga 0.50 2.99 1.91 → 0.48 3.05 1.92", "Ga 0.50 -2.99 1.91 → 0.48 -3.04 1.92", "Ga -7.20 -1.58 -1.46 → -7.22 -1.58 -1.52", "Ga -7.20 1.57 -1.46 → -7.22 1.58 -1.52", "Ga -4.15 -3.07 -0.78 → -4.17 -3.05 -0.81", "Ga -4.15 3.07 -0.78 → -4.17 3.05 -0.82", "O 3.25 1.52 2.42 → 3.23 1.50 2.36", "O 3.25 -1.53 2.42 → 3.23 -1.50 2.36", "Ga -0.90 3.00 -1.41 → -0.98 3.09 -1.42", "Ga -0.90 -3.00 -1.41 → -0.98 -3.09 -1.42"]}, "run_times": ["r²SCAN single point, in the DFT code, 2 runs (91 atoms): 10 to 11 s each on 16 vCPUs (AMD EPYC).", "HSE06 single point, in the DFT code, 2 runs (91 atoms): 50 to 51 s each on 16 vCPUs (AMD EPYC).", "RPA+ single point on r²SCAN's orbitals, in the DFT code, 2 runs (91 atoms): 1,331 to 1,349 s each on 32 vCPUs (AMD EPYC).", "RPA+ single point on HSE06's orbitals, in the DFT code, 2 runs (91 atoms): 1,561 to 1,796 s each on 32 vCPUs (AMD EPYC)."]}